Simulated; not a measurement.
{"formula": "Mg2Ag6Zn3", "space_group": "C2/m", "property": "Bader charges", "method": {"name": "r²SCAN, with Bader's analysis of the density", "program": "our DFT code", "known_error": "In our tests on over 100 crystals, our DFT code's and VASP's mean charges of an element differed by 0.01 e in the median, and by about 0.3 e at most, in perchlorates, where our DFT code's match a calculation with all the electrons."}, "notes": ["Sites are numbered by element in the order of the structure's list, and are given only where an element's atoms differ by 0.05 e or more.", "A Bader charge is not an oxidation state: in a salt it's usually smaller, and in an alloy it also counts how the atoms share the space.", "Our own script averages the atoms' charges, and gives any maximum of the density on a bond between two like atoms of a non-metal or metalloid to those atoms.", "Electrons between the atoms, as in an electride, count as an atom's unless the density has a maximum there."], "structure": {"cell": {"a": 6.133, "b": 7.342, "c": 8.406, "beta": 100.55}, "sites": [["Mg", "4i", 0.2653, 0, 0.1845], ["Ag", "4g", 0, 0.2717, 0], ["Ag", "8j", 0.1051, 0.2978, 0.3572], ["Zn", "2c", 0, 0, 0.5], ["Zn", "4i", 0.1831, 0, 0.8263]], "relaxed_in": "r²SCAN", "starting_structure": "a calculated one from the Alexandria database"}, "values": {"mean_charges_e": {"Mg": 1.57, "Ag": -0.54, "Zn": 0.05}, "charges_of_unlike_sites_e": {"Ag1": -0.72, "Ag2": -0.46, "Zn1": 0.19, "Zn2": -0.03}, "mean_basin_volumes_Å3": {"Mg": 6.2, "Ag": 21.3, "Zn": 15.3}}, "ground_state": {"method": "r²SCAN", "program": "our DFT code", "energy_above_hull_meV_per_atom": 57, "magnetic_order": "none"}, "run_times": {"this_property": ["Our DFT code, r²SCAN single point with Bader charges (11 atoms, 540 k-points): 23 s on 16 vCPUs (AMD EPYC)."]}}